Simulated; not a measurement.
{"formula": "Zr", "space_group": "P6_3/mmc", "property": "relaxed structure and formation energy", "method": {"name": "r²SCAN", "program": "dft", "known_error": "On elements in our tests, it missed measured volumes by 1.5% on average."}, "notes": ["A learned potential took the relaxation's first steps, and DFT finished it. No distortion of lower symmetry was looked for, except any that an order of spins or orbitals brings, so the crystal may be unstable against one.", "The hull is built from a list of measured and predicted phases of these elements, in the same method. Most of those were relaxed by a learned potential and then loosely by DFT, which in a few left the potential's cell as it was.", "In our tests the cohesive energies of 22 transition metals missed by 0.4 eV per atom on average, and a compound carries its elements' errors in proportion.", "The states at the Fermi level are averaged over about 0.1 eV."], "values": {"formation_energy_eV_per_atom": 0.012, "energy_above_hull_meV_per_atom": 12, "cohesive_energy_eV_per_atom": 5.68, "band_gap_eV": 0.0, "states_at_fermi_level_per_eV_per_atom": 0.76, "unenhanced_sommerfeld_coefficient_mJ_per_K2_per_mol_of_atoms": 1.8, "density_g_per_cm3": 6.45, "volume_Å3_per_atom": 23.5, "magnetic_order": "none", "dimensions_of_bonding": 3, "is_polar": false, "nearest_neighbours_Å": {"Zr–Zr": 3.19}, "neighbours": {"Zr": "12 Zr (6 at 3.19 and 6 at 3.25 Å) [anticuboctahedron]"}}, "measured": ["Measured at an unlisted temperature: a = 3.232 Å and c = 5.147 Å (Wyckoff, Crystal Structures, volume 1, 1963; COD 9008523). The relaxed volume is 1.0% larger.", "The measured positron lifetime in the perfect crystal is 162 ps, by positron annihilation lifetime spectroscopy, on an annealed sample (Kowalska et al., Materials, 2023).", "The measured bulk modulus is 95.3 GPa (quoted by Wang et al., arXiv:1007.4913, 2010).", "The measured isotropic shear modulus is 36.3 GPa (quoted by Wang et al., arXiv:1007.4913, 2010).", "The measured isotropic Young's modulus is 96.6 GPa (quoted by Wang et al., arXiv:1007.4913, 2010).", "The measured isotropic Poisson's ratio is 0.331 (quoted by Wang et al., arXiv:1007.4913, 2010).", "The measured longitudinal speed of sound is 4.7 km/s (quoted by Wang et al., arXiv:1007.4913, 2010).", "The measured transverse speed of sound is 2.36 km/s (quoted by Wang et al., arXiv:1007.4913, 2010).", "The measured Debye temperature is 291 K, in the low-temperature limit (quoted by Chen and Sundman, Acta Materialia, 2001).", "The measured heat capacity is 25.4 J/(K·mol of atoms), at 298 K, from a thermochemical table (quoted by the CRC Handbook of Chemistry and Physics, 2000).", "The measured standard entropy is 39 J/(K·mol of atoms), at 298 K, from a thermochemical table (quoted by the CRC Handbook of Chemistry and Physics, 2000).", "The measured resistivity is 42.1 μΩ cm, at 293 K (quoted by Wikipedia).", "The measured superconducting critical temperature is 0.6 K (quoted by Yuchi et al., arXiv:2507.02228, 2025).", "The measured Sommerfeld coefficient is 2.77 mJ/K² per mole of formula units (quoted by Krnel et al., Materials, 2022).", "The measured work function is 4.05 ± 0.1 eV, at room temperature, by photoelectric yield, on a polycrystalline film (Eastman, Physical Review B, 1970).", "The measured quadrupole coupling of its Zr atoms is 18.7 MHz, for ⁹¹Zr, at 4.2 K, by nuclear magnetic resonance, on a polycrystal (quoted by Vianden, in a table of electric field gradients in metals).", "The measured elastic constants are C₁₁ = 143.4 GPa, C₁₂ = 72.8 GPa, C₁₃ = 65.3 GPa, C₃₃ = 164.8 GPa and C₄₄ = 32 GPa, on a single crystal (quoted by Zhu et al., arXiv:1606.03700, 2016).", "Measured: Sommerfeld coefficient 2.78 mJ/(K²·mol of atoms) (normal state, critically selected value, low-temperature calorimetry).", "Measured: band gap 0 eV (hexagonal, a metal, no gap).", "Measured: cohesive energy 141.6 kcal/mol (α, standard sublimation enthalpy).", "Measured: cohesive energy 609 kJ/mol (atomisation enthalpy).", "Measured: cohesive energy 145.5 kcal/mol (α, A3, heat of sublimation at 298 K).", "Measured: density 6.5 g/cm³ (343 K).", "Measured: density 6.5 g/cm³ (α, hcp, 298 K).", "Measured: density 6.52 g/cm³ (α, hcp, 293 K).", "Measured: volume 23.28 Å³/atom (diffraction)."], "structure": {"cell": {"a": 3.246, "c": 5.153}, "sites": [["Zr", "2c", "1/3", "2/3", 0.25]], "relaxed_in": "r²SCAN", "before_relaxation": {"source": "a measured one from the Crystallography Open Database", "space_group": "P6_3/mmc", "cell": {"a": 3.232, "c": 5.147}, "sites": [["Zr", "2c", "1/3", "2/3", 0.25]]}}, "notes_on_the_results": {"notes": ["The formation energy is relative to ω-Zr (lower in r²SCAN than its usual form).", "Another structure of this formula, one from the Materials Project in space group Ibam, lies 9 meV per atom above the crystal.", "The relaxed crystal is itself among the listed phases, one from the Materials Project, and the Materials Project or the COD lists a sample in its space group.", "No lower state came from starting with parallel spins."]}, "run_times": {"relaxation_and_ground_state": ["r²SCAN single point, 3 runs (2 atoms): from 2 s (245 k-points, spin-polarised) to 19 s (1,352 k-points, spin-polarised, light settings) on 4 vCPUs, summing to 24 s.", "r²SCAN relaxation, 2 runs (2 atoms): 10 s (2,250 k-points, 5 steps) and 39 s (5,200 k-points, 4 steps) on 4 vCPUs.", "r²SCAN single point with band energies (2 atoms, 1,152 k-points, bands at 326 k-points): 5 s on 4 vCPUs (AMD EPYC).", "Together these used 5.2 vCPU-minutes."]}}